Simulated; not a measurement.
{"formula": "Ni3Cu", "space_group": "R-3m", "property": "surface energy and work function", "of": {"face": "(1 0 -1 4)", "termination": "Ni3Cu, with Ni3Cu at 2.02 Å beneath it as cut"}, "method": {"name": "r²SCAN on a slab", "program": "dft", "known_error": "In our r²SCAN tests on four faces of Fe and Ni, work functions were 0.25 to 1.0 eV too low, and Fe's mean surface energy matched measurement; other magnets' are untested."}, "notes": ["The slab was started in the crystal's magnetic order, and no other was tried at the face.", "The surface stress is rough: in our test on one face of a metal, it went from 0.8 to 1.9 N/m with the mesh and the thickness.", "The moments are sizes, for each element's outermost atoms, however deep those lie. Each is within a sphere whose radius is about 0.4 of its atom's shortest bond, so a change in that bond at the face changes the value by that alone.", "The cut breaks 37.7 Ni–Ni (2.45 to 2.47 Å), 9.4 Cu–Cu (2.47 Å) and 9.4 Ni–Cu (2.51 Å) bonds per nm², for the two new faces together.", "The slab is bare and stoichiometric. A learned potential (PET-OMat) chose its cut and starting positions, from which r²SCAN relaxed it. A reconstruction may have been missed, and no other thickness was tried.", "The remaining notes are on the crystal's structure and ground state.", "r²SCAN can give a metal moments that are too large, or that the real one lacks, and can choose the wrong order."], "caution": "The crystal's structure or ground state is in some doubt; see the notes after the results.", "structure": {"cell": {"a": 2.472, "c": 24.301}, "sites": [["Ni", "3a", 0, 0, 0], ["Ni", "6c", 0, 0, 0.2516], ["Cu", "3b", 0, 0, 0.5]], "relaxed_in": "r²SCAN", "starting_structure": "a calculated one from the Alexandria database", "slab": {"atoms": 24, "thickness_A": 12.1, "surface_cell": {"a": 2.47, "b": 8.59, "gamma": 90.0}}}, "values": {"surface_energy_J_per_m2": 1.98, "work_function_eV": 4.87, "tensile_surface_stress_averaged_over_directions_N_per_m": 2.0, "outer_atoms_move_out_from_slab_middle_A": {"Ni": -0.04, "Cu": 0.06}, "moment_within_spheres_of_topmost_atoms_μB": {"Ni": 0.82}, "their_moment_within_spheres_in_the_crystal_μB": {"Ni": 0.74}}, "ground_state": {"method": "r²SCAN", "program": "dft", "energy_above_hull_meV_per_atom": 26, "magnetic_order": "ferromagnetic", "kind_of_order_is_decided_in_this_method": false}, "notes_on_the_results": {"notes": ["The remaining notes are on the crystal's structure and ground state.", "The magnetic order is undecided, since the lowest states are too close to rank with confidence."]}, "run_times": {"this_property": ["The learned potential PET-OMat, first guess at the structure, which DFT may not use (4 atoms): 8 s on 4 vCPUs (AMD EPYC).", "The learned potential PET-OMat, screening and relaxations of candidate slabs, 3 runs (at most 96 atoms): from 19 s (1 face) to 93 s (13 faces) on 16 vCPUs (AMD EPYC), summing to 2.2 min.", "r²SCAN relaxation in a fixed cell, 4 runs (spin-polarised, cell with vacuum, 4 steps): from 19 s (8 atoms, 225 k-points) to 2.0 min (40 atoms, 45 k-points) on 16 vCPUs (AMD EPYC), summing to 5.5 min.", "r²SCAN single point, 4 runs (spin-polarised): from 47 s (8 atoms, 484 k-points, cell with vacuum) to 2.3 min (4 atoms, 5,082 k-points) on 4 vCPUs (AMD EPYC), summing to 5.8 min.", "r²SCAN single point, 4 runs (spin-polarised): from 75 s (8 atoms, 2,728 k-points) to 3.5 min (40 atoms, 88 k-points, cell with vacuum) on 16 vCPUs (AMD EPYC), summing to 9.8 min.", "Together these used 5.1 vCPU-hours.", "These runs were for 4 cuts of its faces together."]}}